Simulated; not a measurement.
{"material": "amorphous Ge₂₇Te₃₈Se₃₅", "nominal_atomic_percent": {"Ge": 27.0, "Se": 35.0, "Te": 38.0}, "how_its_cells_were_made": "A learned potential (a NEP) cooled 6 melts of about 100 atoms (starting temperature 1200 K) at 0.7 K/ps, under 0.3 GPa, and another, PET-MAD, annealed them. VASP, in r²SCAN+rVV10 without spin, then relaxed each glass's atoms and volume at 0 K. The melts were cooled under a load, which was chosen to bring six trial glasses near their measured densities. So fast a quench leaves more disorder than a real glass has, and the composition may really crystallise or unmix.", "cell": "Number 1 of 6. One cell's values scatter about the glass's.", "atoms_in_the_cell": {"Ge": 27, "Se": 35, "Te": 38}, "structure": {"method": "A learned potential's quench, last relaxed in r²SCAN+rVV10 by our DFT code.", "cubic_cell_side_angstrom": 14.811, "positions_angstrom": {"Ge": [[10.76, 4.32, 9.19], [1.25, 7.47, 4.18], [7.53, 13.0, 11.1], [3.3, 13.58, 1.11], [2.25, 5.68, 12.28], [1.79, 2.83, 13.45], [13.96, 2.98, 10.72], [13.51, 6.6, 9.77], [7.54, 5.15, 5.05], [3.63, 2.18, 0.22], [1.59, 7.56, 7.5], [0.46, 8.72, 1.37], [3.82, 12.31, 12.46], [13.79, 9.6, 13.62], [9.16, 6.11, 1.99], [12.82, 13.9, 7.02], [7.6, 14.69, 3.95], [9.92, 13.86, 1.58], [5.1, 2.04, 4.56], [8.15, 8.71, 4.67], [11.7, 12.72, 13.39], [10.84, 1.19, 13.87], [14.5, 2.21, 6.67], [4.7, 0.01, 6.24], [1.17, 1.24, 3.19], [4.75, 14.77, 9.98], [10.59, 10.98, 6.39]], "Se": [[8.71, 0.24, 14.79], [7.2, 14.8, 6.26], [5.6, 4.04, 5.86], [3.17, 6.19, 4.81], [10.68, 13.07, 7.52], [12.29, 1.38, 6.66], [13.39, 10.13, 1.1], [9.96, 14.59, 3.82], [9.66, 11.51, 1.67], [0.65, 7.98, 9.62], [6.66, 12.76, 2.84], [2.68, 11.77, 14.52], [5.88, 1.19, 11.67], [12.28, 10.69, 4.77], [0.7, 2.7, 8.84], [6.05, 12.9, 9.25], [14.02, 5.19, 11.63], [14.43, 13.86, 8.8], [2.82, 14.16, 11.28], [1.23, 4.87, 14.47], [14.61, 7.93, 5.98], [2.87, 3.36, 11.43], [11.27, 14.44, 11.85], [4.3, 1.46, 8.25], [7.72, 7.11, 6.44], [14.6, 3.93, 4.96], [12.16, 7.94, 13.19], [11.69, 2.43, 10.34], [4.8, 0.15, 14.75], [10.63, 9.08, 7.84], [8.4, 10.95, 5.47], [14.71, 6.65, 2.42], [7.0, 5.63, 2.83], [1.08, 14.41, 1.48], [6.8, 1.84, 2.9]], "Te": [[6.3, 5.1, 8.97], [9.67, 3.66, 5.3], [4.23, 13.1, 3.49], [3.32, 10.47, 10.69], [3.51, 9.32, 7.28], [8.37, 9.42, 9.16], [8.62, 6.63, 14.33], [4.42, 6.84, 9.92], [10.63, 4.01, 1.77], [9.63, 11.13, 13.92], [1.31, 0.33, 5.65], [1.65, 11.2, 6.46], [2.18, 9.65, 3.07], [5.81, 3.57, 14.65], [4.92, 5.87, 13.42], [12.38, 14.14, 0.72], [9.58, 11.45, 10.64], [1.37, 8.56, 13.76], [13.74, 11.73, 12.17], [8.93, 2.98, 7.86], [6.32, 12.14, 13.25], [7.54, 4.17, 11.25], [9.61, 5.99, 10.93], [13.85, 12.81, 4.89], [14.52, 1.4, 12.75], [10.35, 4.48, 13.71], [2.32, 5.12, 6.98], [5.75, 9.12, 3.74], [3.96, 7.22, 0.82], [8.33, 0.67, 11.17], [5.66, 9.06, 11.24], [6.02, 9.1, 1.04], [10.23, 8.12, 3.24], [13.76, 2.54, 2.99], [11.88, 8.43, 10.72], [3.11, 2.96, 2.76], [0.01, 11.35, 8.74], [12.51, 5.51, 7.64]]}}, "density": {"method": "The volume that VASP's r²SCAN+rVV10 gave after the learned potential's quench.", "known_error": "It was about 4% under the measured density in 32 chalcogenide glasses and films.", "g_per_cm3": 4.89}, "thermal_conductivity": {"method": "Calculated by the harmonic theory of Allen and Feldman, in r²SCAN+rVV10 without spin, by our plane-wave PAW DFT code. That relaxed the cell's atoms again at its volume, to 0.003 eV/Å, and found its force constants by perturbation theory, at 300 eV and Γ. They were interpolated to 4×4×4 wavevectors, with the long-ranged forces of the Born charges. A mode's diffusivity sums its couplings to the others by the heat flux, and we gave that sum's delta function a Gaussian's standard deviation of 0.33 meV, which is four spacings of the lower half of the modes. The modes have Bose–Einstein statistics, and the structure is frozen at every temperature. Anharmonicity, the long free paths of sound waves, any electrons' heat and a film's interfaces are left out.", "known_error": "It usually reads low, and it failed its check on changes. For about 35 chalcogenide glasses and films at room temperature, it gave a median of about 0.75 of the measured value, and 0.6 to 1.15 for eight in ten. Most bulk selenides read about 0.7, as did Ge₂Sb₂Te₅, the best-measured film, while one laboratory's films and two Te-rich glasses mostly read high. It followed the changes among bulk Ge–Ga–Se glasses, but among like tellurides it did worse than assuming none. Other temperatures are unchecked, and many such glasses soften or crystallise below 600 K.", "at_300_k_w_per_m_k": 0.123, "along_x_y_and_z_at_300_k_w_per_m_k": [0.109, 0.119, 0.141], "by_temperature_w_per_m_k": {"100 K": 0.114, "150 K": 0.119, "200 K": 0.121, "250 K": 0.122, "300 K": 0.123, "400 K": 0.123, "500 K": 0.124, "600 K": 0.124}}, "dielectric_response": {"method": "Perturbation theory in r²SCAN+rVV10 by our DFT code, on one shifted k-point, with the ions' part from the harmonic modes at Γ. One soft mode can dominate that part in a cell.", "known_error": "These weren't checked against measurements, and defect levels in a quenched cell's gap can inflate them. In 99 chalcogenide cells the electronic constant was a median 6% above that of a method in VASP, and the static one 9%. In this cell, the program warned that the k-points may be too few for this response.", "electronic_dielectric_constant": 9.96, "static_dielectric_constant": 15.1, "mean_born_charges_e": {"Ge": 2.33, "Se": -1.48, "Te": -0.29}}, "run_times": ["r²SCAN+rVV10 relaxation, perturbation theory with a field and Allen–Feldman sums in our DFT code (100 atoms): 2,929 s on 16 vCPUs (AMD EPYC)."]}